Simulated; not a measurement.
{"film": "amorphous InGaZnO₄", "defect": "one added Cl", "series": "Added Cl atoms in amorphous InGaZnO₄, from site to site", "method": "Plane-wave PAW DFT in our DFT code, at the one k-point (¼, ¼, ¼) and at the film's own fixed lattice. r²SCAN found the structures, with the middle of a smooth cutoff at 330 eV in the searches and then at 540 eV. HSE06, DD-PBE0 and HISS are single points at those structures, at 510 eV. DD-PBE0 has 1/ε∞ = 0.276 of exact exchange, by the film's calculated ε∞, and HISS is a double range-separated hybrid. An even number of electrons was relaxed without spin, and then tested for a lower magnetic state in r²SCAN, but not in the hybrids. \"HSE06, relaxed\" is no single point, but has each structure converged again in HSE06. At each charge DFT relaxed starting structures about the site. Where a first round of those gave a form of the wanted sort, with an even number of electrons, a learned potential proposed more. The lowest form of that sort was taken, which needn't be the lowest in the cell. Where hops were searched, it then settled, step by step, into any lower minimum that it reaches with its charge kept, either over less than 0.2 eV or, if that minimum is no hop away, by a way no higher than its lowest hop. The film wasn't annealed about it. Only the ion Cl⁻ was searched, between the film's atoms or in the place of an O that it pushes out. The first starts lay within about 3.5 Å of the chosen O, and were followed wherever they relaxed to. A formation energy has the Fermi level at the same method's conduction edge, counts Cl from ½Cl₂ at rest, and has Kumagai and Oba's correction for a charge's images. The edges are from a 2×2×2 mesh through Γ. Electrons that spread over more than a quarter of the atoms are the band's, and give no value. Atoms' charges and spins, lengths and harmonic wavenumbers are r²SCAN's, the last with all but the defect's own atoms held. A free energy adds the ideal gases, those atoms' modes and an O₂'s spin states, less the chosen O's three modes for each O of the film that those atoms include or replace, and no other change in the film's vibrations or edges. To see whether the glass itself had relaxed, each of r²SCAN's forms was undone and relaxed, which can miss a gain. A form one hop away wasn't, and may include one. It's the end of a hop that was recorded, and others may end lower. In, Ga and Zn count as bonded to O, F or N within 2.65, 2.35 and 2.5 Å, and to Cl within 0.35 more. Two anions are bonded within 2.1 Å, or 2.3 with Cl. A metal's count of O leaves out an added O₂. Its bond to O is broken or made if it passes that length by 0.15 Å on both sides. Coordinates are in Å from the middle of the defect's anions, or from the O that has most of a lone hole, as are a form's distances to the chosen site and to other forms. The film's change leaves out any atom that is added or taken out, with its bonds.", "film's_making": "The film is modelled by 8 cubic, periodic and stoichiometric cells of 168 atoms, with no surface and no hydrogen of their own. A learned potential cooled each from a melt, at 10 K/ps from 1,900 to 700 K, at no pressure. r²SCAN relaxed the cells to zero pressure, though a cube keeps a shear stress of about 1 GPa, and aged them: it put a vacancy (neutral, and +2) or a proton at each O, or a hydride beside each metal atom, relaxed, undid that and relaxed again, and kept any form that was over 0.04 eV lower with no O–O or metal–metal bond. A wider search can still find lower ones. A sputtered or ALD film isn't made so, and its structure may differ.", "known_errors": "At 30 sites of ten such defects in three compositions, r²SCAN's search was repeated with up to twice the starts and other random shakes. Of their 55 forms, 51 kept their energy within 0.05 eV. The other four differed by 0.3 to 0.5 eV (20 to 35% of r²SCAN's mean gap), two each way, so a search can miss a lower form. In cells four times as large, relaxed again in r²SCAN at the lower cutoff and with no new search, 55 formation energies moved by 0.13 eV, and 39 levels by 0.12 (root mean squares; both about 9% of that gap). Those of charged added O, of two holes and of two trapped electrons moved by up to 0.5. At the same structures, 16 r²SCAN levels differed in VASP by 0.04 eV, and 47 formation energies by 0.08 (root mean squares; 3 and 6% of that gap).", "lab_check": "No energy or level of this defect in an amorphous film was compared with a measurement, so those and their trends with composition are unchecked. In crystals, the enthalpies of making ZnCl₂, GaCl₃ and InCl₃ from their metals' oxides and Cl₂, with O₂ given off, were compared with measured ones, at 298 K and with r²SCAN's harmonic modes. HSE06's were 0.06 eV off for each Cl (a root mean square; 25% of these small enthalpies), within our bar of 0.2 eV, r²SCAN's 28%, DD-PBE0's 24% and HISS's 9%. HSE06's changes between metals were off by 12% of the measured changes, within our bar of 50%. None has dispersion, which would lower these open crystals, so errors may cancel there. HSE06's gap of amorphous InGaZnO₄ is 21% under measured ones, and DD-PBE0's and HISS's are 8 to 9% over.", "cell": {"atoms": "In24 Ga24 Zn24 O96", "side_Å": 12.85, "film's_density_g/cm³": 5.84}, "site": "cell 7, site 140, an O that was chosen at random, apart from its cell's others", "cell's_gap_eV": {"r²SCAN": 1.25, "HSE06": 2.35, "DD-PBE0": 3.3, "HISS": 3.25, "HSE06, relaxed": 2.42}, "calculated_static_permittivity_in_the_correction": 13.1, "charges": [{"charge": "−1", "starting_structures": "45", "it_is": "a chloride ion", "its_anions": [{"atom": "Cl", "its_metals_(and_how_many_O_each_has)": "Ga at 2.47 Å (5 O), In at 2.67 Å (5 O), Zn at 2.76 Å (4 O), In at 2.97 Å (5 O)", "Bader_charge_e": -0.7}], "from_the_chosen_site_Å": 4.54, "film's_change": {"furthest_move": "O by 0.81 Å", "move_over_0.5_Å": "1 O and 1 Zn", "bonds_broken": "1 In–O and 1 Zn–O", "bonds_made": "1 In–O and 1 Zn–O"}, "atoms_within_3.5_Å_xyz": "Cl 0.00 0.00 0.00; Ga 0.12 -1.90 1.56; In 1.01 1.13 -2.20; Zn 2.19 0.69 1.54; Ga -2.18 1.24 -1.15; O -1.37 2.54 -0.15; O 2.54 1.34 -0.40; O 1.51 -2.49 0.29; O -1.43 -1.02 2.36; O -2.94 -0.17 -0.05; In 0.33 -2.59 -1.40; O -1.08 0.92 -2.62; O 1.28 -0.79 2.62; O 1.18 -1.03 -2.63; Ga -2.45 -1.91 -0.32; O -1.11 -2.95 0.35; O 0.91 1.89 2.44; O -1.69 -1.99 -2.08", "its_own_atoms'_wavenumbers_cm⁻¹": [267, 215, 177], "formation_energy_eV": {"r²SCAN": -0.96, "HSE06": -0.83, "DD-PBE0": -1.28, "HISS": -1.36, "HSE06, relaxed": -0.85}, "of_which_the_images'_correction_in_r²SCAN_eV": 0.09, "to_add_for_a_free_energy_eV": {"against": "1 bar of Cl₂", "100 °C": 0.35}}], "notes": ["At charge −1, this is the form into which it settled while its hops were searched, 0.08 eV under the first search's lowest in r²SCAN."], "note_on_the_runs": "A run of rough relaxations has up to four, with the time of all and the steps of the longest.", "run_times": ["rough r²SCAN relaxations of a search, in our DFT code, 14 runs (168 to 169 atoms): 72 to 833 s each on 4 vCPUs (AMD EPYC, Intel Xeon).", "relaxations with a learned potential, and not DFT (169 atoms): 10 s on one shared H100.", "r²SCAN relaxation and single point, in our DFT code, 3 runs (168 to 169 atoms): 154 to 384 s each on 8 vCPUs (AMD EPYC, AMD EPYC 9755).", "single points in HSE06, DD-PBE0, HISS, with the search for lower states, in our DFT code, 2 runs (169 atoms): 52 to 53 s each on one H100.", "HSE06 relaxation and single point, in our DFT code, 2 runs (169 atoms): 24 to 40 s each on one H100.", "r²SCAN force constants by finite differences, in our DFT code, 3 runs (168 to 169 atoms): 207 to 304 s each on 8 vCPUs (AMD EPYC, AMD EPYC 9755).", "the molecule Cl₂ in each method, with its modes, in our DFT code (2 atoms): 143 s on 8 vCPUs (AMD EPYC).", "rough r²SCAN relaxations of a search, in our DFT code (168 atoms): 43 s on 8 vCPUs (AMD EPYC).", "r²SCAN relaxation and single point, in our DFT code (168 atoms): 13 s on one H200.", "single points in HSE06, DD-PBE0, HISS, with the search for lower states, in our DFT code (168 atoms): 38 s on one H200.", "HSE06 relaxation and single point, in our DFT code (168 atoms): 26 s on one H200.", "single points in r²SCAN, HSE06, DD-PBE0, HISS, with the search for lower states, in our DFT code (168 atoms): 134 s on one H200.", "single points in HSE06, with the search for lower states, in our DFT code (168 atoms): 43 s on one H200."]}